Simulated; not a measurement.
{"formula": "Ag2Mo2O7", "space_group": "P-1", "property": "the electronic and static permittivities, Born charges and optical vibrations at Γ", "method": {"name": "the dielectric response, starting from the crystal as relaxed in revPBE", "program": "our DFT code", "run_in": "revPBE", "as_run": ["Our DFT code calculated the response to a field and the vibrations at Γ by perturbation theory in revPBE, for the relaxed crystal."], "by_quantity": ["birefringence: revPBE, of the electrons alone, at long wavelengths; in size", "refractive index: revPBE, of the electrons alone, at long wavelengths"], "in_general": "Perturbation theory gives the electronic permittivity and, except in most magnets, the Born charges. Where it can't take the ground state's functional, another stands in. Harmonic vibrations give the ions' part. Against measurements, r²SCAN's electronic permittivity was typically 5% off (HSE06's 2%), at worst 31% high or 66% low, and the top frequency 3%. Across 120 crystals, r²SCAN's static permittivity was typically 4% off below 20, and 21% above. Our DFT code gives the electrons' response and force constants. A repeat uses VASP. Our own scripts take slopes where runs give only forces or Berry phases, impose symmetry and sum rules, find the modes, and apply Gonze and Lee's formulas."}, "notes": ["Our DFT code calculated the response to a field and the vibrations at Γ by perturbation theory in revPBE, for the relaxed crystal."], "caution": "Some of these results are doubtful; see the notes after them.", "values": {"electronic_permittivity": 2.59, "static_permittivity": 4.6, "refractive_index": 1.61, "birefringence": 0.272, "lowest_optical_vibration_at_Γ_in_cm⁻¹": 11, "highest_vibration_at_Γ_without_the_longitudinal_shift_in_cm⁻¹": 928, "highest_vibration_at_Γ_with_the_longitudinal_shift_in_cm⁻¹": 936}, "structure": {"cell": {"a": 7.126, "b": 11.329, "c": 9.25, "alpha": 104.36, "beta": 94.36, "gamma": 117.01}, "sites": [["Ag", "2i", 0.0886, -0.0915, 0.1942], ["Ag", "2i", 0.3315, 0.5177, 0.3621], ["Mo", "2i", 0.5227, 0.82, 0.1635], ["Mo", "2i", 0.2305, 0.5311, 0.7864], ["O", "2i", 0.1307, 0.3775, 0.8318], ["O", "2i", 0.0155, 0.5493, 0.7114], ["O", "2i", 0.1968, 0.0732, 0.8167], ["O", "2i", 0.3888, 0.5269, 0.6474], ["O", "2i", 0.48, 0.7366, 0.3011], ["O", "2i", 0.3977, 0.925, 0.188], ["O", "2i", 0.5957, 0.3154, 0.033]], "relaxed_in": "revPBE", "starting_structure": "a measured one from the Crystallography Open Database"}, "notes_on_the_results": {"notes": ["Electronic permittivity ε∞, with the ions held: principal values of 2.23, 2.44 and 3.11, with a mean of 2.59. Well below the gap and above the vibrations, the mean gives a refractive index of 1.610, and the birefringence is 0.272. Light that passes straight through the layers has indices of 1.562 and 1.764, which differ by 0.202.", "Born charges in e, as means over directions, with their range over an element's sites: Ag +0.98 to +1.24, Mo +3.44 to +3.61, O −1.90 to −0.95.", "Static permittivity, with the ions free and the cell held: principal values of 3.69, 4.35 and 5.87, with a mean of 4.64. For a field straight across the layers it is 3.69. Of the 2.04 that the ions add to the mean, 0.39 comes from the vibration at 36 cm⁻¹ (kinetic energy 75% Ag, 14% Mo and 11% O), 0.37 from that at 54 cm⁻¹ (60% Ag, 24% O and 15% Mo) and 0.30 from that at 54 cm⁻¹ (40% O, 38% Ag and 22% Mo). The polar vibrations' mean frequency, weighted by what each adds and taken over inverse squares, is 57 cm⁻¹. That leaves out those under 36 cm⁻¹, which together add only 0.07.", "Optical vibrations at Γ, without the longitudinal shift, run from 11 to 928 cm⁻¹, and number 63. The lowest one's kinetic energy is 66% Ag, 18% Mo and 16% O, and the highest one's 94% O. With the field that a long polar wave brings, the highest frequency in any direction is 936 cm⁻¹, and that vibration's kinetic energy is 85% O and 15% Mo.", "The lowest frequency is too near zero to tell whether the crystal would distort, since for such a vibration a real one under 20 cm⁻¹ can't be told from an imaginary one."], "on_the_method": {"caveats": ["The lowest frequency is too near zero to tell whether the crystal would distort, since for such a vibration a real one under 20 cm⁻¹ can't be told from an imaginary one."]}}, "run_times": {"this_calculation": ["Our DFT code, revPBE DFPT Γ-point phonons, permittivity and Born charges with their ground state (22 atoms, 30 k-points, further k-points of its own for the field's response): 63 s on 16 vCPUs (AMD EPYC)."]}}